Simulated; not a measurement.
{"formula": "YSb3S6", "space_group": "P2_1/m", "property": "refractive index and optical absorption", "method": {"name": "r²SCAN+rVV10 by independent particles, moved to HSE06's gap, without excitons, local fields, phonons or spin–orbit coupling", "program": "dft", "known_error": "In our tests on 54 crystals with direct gaps over 1.2 eV, it missed the refractive index measured below the gap by 3% on average, while Abbe numbers were about a quarter too high, and absorption near the edge was often only half the measured."}, "notes": ["Local fields would lower the index and the absorption most for light polarised perpendicular to its chains. If p, d or f levels of Sb form a band edge, spin–orbit coupling mixes them, which can brighten a weak or forbidden transition, though not one that parity forbids, and can shrink the spread between polarisations.", "The onsets share the error of HSE06's gap. In our tests on 150 semiconductors to which it gave 1 to 4 eV, HSE06 missed the measured gap by 0.3 eV on average, and was up to about 1 eV too narrow in ionic ones.", "Coordinates of k are in the reciprocal axes of the conventional cell.", "The remaining notes are on the crystal's structure and ground state.", "Without spin–orbit coupling, a narrow gap in r²SCAN+rVV10 of a compound of Sb, Te, Hg or Tl can be too wide as well as too narrow."], "caution": "Some of these results are doubtful; see the notes after them.", "structure": {"cell": {"a": 11.206, "b": 3.812, "c": 11.558, "beta": 98.69}, "sites": [["Y", "2e", 0.1843, 0.25, 0.0234], ["Sb", "2e", 0.3364, 0.25, 0.4092], ["Sb", "2e", 0.5785, 0.25, 0.1653], ["Sb", "2e", 0.9799, 0.25, 0.7054], ["S", "2e", 0.1178, 0.25, 0.4405], ["S", "2e", 0.2724, 0.25, 0.7925], ["S", "2e", 0.6259, 0.25, 0.4471], ["S", "2e", 0.6236, 0.25, 0.9643], ["S", "2e", 0.793, 0.25, 0.7915], ["S", "2e", 0.9573, 0.25, 0.1101]], "relaxed_in": "r²SCAN+rVV10", "starting_structure": "a calculated one from the Alexandria database"}, "values": {"refractive_index_at_long_wavelengths": 3.01, "electronic_permittivity": 9.07, "refractive_index_at_589_nm": 3.46, "refractive_index_at_589_nm_by_polarisation": {"at 31° from a": 3.22, "along b": 3.52, "at 40° from c": 3.63}, "birefringence_at_long_wavelengths": 0.266, "birefringence_at_589_nm": 0.408, "abbe_number": null, "onset_of_direct_absorption_at_1_per_μm_eV": 2.0, "onset_above_band_gap_eV": 0.48, "onset_of_direct_absorption_at_10_per_μm_eV": 2.62, "direct_absorption_at_589_nm_per_μm": 1.7, "efficiency_of_an_ideal_solar_cell_0.5_μm_thick_by_direct_absorption_percent": 19.4}, "ground_state": {"method": "r²SCAN+rVV10", "program": "dft", "energy_above_hull_meV_per_atom": 4, "magnetic_order": "none"}, "notes_on_the_results": {"notes": ["Every transition is moved up by 0.46 eV, which makes the least direct gap 1.53 eV, as in HSE06. That is also its band gap, to within 0.02 eV.", "The transition across r²SCAN+rVV10's least direct gap, at a point near k = (0.18, 0, 0.13), is weak: its Kane energy 2|p|²/m is 0.07 eV, as a mean over polarisations. The first transition at that point whose mean Kane energy is 1 eV or more lies 1.09 eV higher.", "Direct absorption that is under 1 per μm, but can still matter in a thick piece, begins at the least direct gap of 1.53 eV.", "Some polarisation reaches 1 per μm at 1.96 eV, and at 2.18 eV all of them do, a spread of 0.23 eV. The first polarisation lies at 5° from a and the last along b, 90° apart.", "Up to 9 eV, the mean ε₂, smoothed, has a peak of 16 at 4.3 eV.", "Light of 589 nm lies above the direct gap, so the index there is the real part of a complex one, which we haven't tested and which can change fast with the wavelength. The mean index rises by 0.3739 from 656 to 486 nm, for an Abbe number of 6.6, which doesn't count, since the crystal absorbs at or near those wavelengths.", "Sunlight (AM1.5G) offers 28.3 mA/cm² above the band gap of 1.52 eV, of which a film 500 nm thick on a mirror, with no reflection at its front, absorbs 17.4. With only the radiative loss of a perfect absorber with that gap, a film's efficiency would be 19.4%."]}, "run_times": {"this_property": ["HSE06 single point with band energies (20 atoms, 36 k-points, bands at 5 k-points): 35 s on 32 vCPUs (AMD EPYC).", "r²SCAN+rVV10 single point with independent-particle optics, 2 runs (20 atoms, 36 k-points): 22 s (1 k-point for the optics, 40 empty bands) and 4.6 min (100 empty bands) on 16 vCPUs (AMD EPYC).", "Together these used 98 vCPU-minutes."]}}